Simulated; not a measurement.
{"formula": "Mg2NiO3", "space_group": "Immm", "property": "relaxed structure and formation energy", "method": {"name": "r²SCAN+U (U = 2.4 eV on Ni)", "program": "dft", "known_error": "On oxides and halides with a U in our tests, it missed measured formation enthalpies by 0.03 eV per atom and volumes by 1% on average. Its competing phases and elements may have used any of our builds. Put on one zero, their energies agreed within 0.13 meV per atom in nine of ten, but about one magnetic run in fifty ended in another state."}, "notes": ["A learned potential took the relaxation's first steps, and DFT finished it. No distortion of lower symmetry was looked for, except any that an order of spins or orbitals brings, so the crystal may be unstable against one.", "The hull is built from a list of measured and predicted phases of these elements, in the same method. Most of those were relaxed by a learned potential and then loosely by DFT, which in a few left the potential's cell as it was.", "The energies of the metals with a U, and of O₂, F₂ and Cl₂, each have a shift that is fitted to measured formation enthalpies.", "A label such as O1 counts that element's sites, in the structure's order.", "The formation energy is relative to hcp Mg, Ni's fitted energy and O₂'s fitted energy.", "Our list of phases has no other structure of this formula, so none was compared.", "Its gap is called direct or indirect in the zone of the magnetic cell, which is twice as large as the crystal's primitive cell and folds its bands.", "In our tests on oxides of divalent Mn or Ni, the gap in r²SCAN with a U was mostly too narrow, by up to 1.8 eV.", "r²SCAN+U can choose the wrong magnetic order, or give one to a crystal that really has none."], "values": {"formation_energy_eV_per_atom": -2.453, "energy_above_hull_meV_per_atom": 3, "band_gap_eV": 4.0, "gap_is_direct": false, "least_direct_gap_eV": 4.08, "density_g_per_cm3": 4.66, "volume_Å3_per_atom": 9.22, "magnetic_order": "antiferromagnetic", "kind_of_order_is_decided_in_this_method": true, "net_moment_μB_per_formula_unit": 0.0, "dimensions_of_bonding": 3, "is_polar": false, "nearest_neighbours_Å": {"Mg–O": 2.09, "Ni–O": 2.1}, "neighbours": {"Mg": "6 O (2 at 2.09 and 4 at 2.10 Å) [MgO₆ octahedron]", "Ni": "6 O (2 at 2.10 and 4 at 2.11 Å) [NiO₆ octahedron]", "O1": "4 Mg at 2.09 Å and 2 Ni at 2.10 Å", "O2": "4 Mg at 2.10 Å and 2 Ni at 2.11 Å"}, "shortest_distances_of_other_pairs_Å": {"Mg–Mg": 2.93, "Mg–Ni": 2.96, "Ni–Ni": 2.97}, "lowest_mixture_of_other_formulas": [{"formula": "Mg3NiO4", "space_group": "Pm-3m", "share_of_atoms": 0.833, "formation_energy_eV_per_atom": -2.607, "structure_is_from": "the Materials Project"}, {"formula": "MgNi3O4", "space_group": "Pm-3m", "share_of_atoms": 0.167, "formation_energy_eV_per_atom": -1.7, "structure_is_from": "our own calculations"}], "energy_above_that_mixture_meV_per_atom": 3}, "structure": {"cell": {"a": 2.971, "b": 4.194, "c": 8.877}, "sites": [["Mg", "4i", 0, 0, 0.3348], ["Ni", "2a", 0, 0, 0], ["O", "2d", 0.5, 0, 0.5], ["O", "4j", 0.5, 0, 0.1681]], "relaxed_in": "r²SCAN+U (U = 2.4 eV on Ni)", "before_relaxation": {"source": "a calculated one from the Open Quantum Materials Database", "space_group": "Immm", "cell": {"a": 2.965, "b": 4.167, "c": 8.86}, "sites": [["Mg", "4i", 0, 0, 0.3349], ["Ni", "2a", 0, 0, 0], ["O", "2d", 0.5, 0, 0.5], ["O", "4j", 0.5, 0, 0.1677]]}}, "notes_on_the_results": {"notes": ["Through its 6 O, Mg shares edges with 7 Mg and 5 Ni, and corners with 4 Mg (Mg–O–Mg 179 to 180°) and 2 Ni. Through its 6 O, Ni shares edges with 10 Mg and 2 Ni, and corners with 4 Mg and 2 Ni (Ni–O–Ni 180°).", "The relaxed crystal is itself among the listed phases, one from OQMD.", "Occupations of the d shells' natural orbitals, out of 1 for each spin, with U = 2.4 eV on Ni: Ni, majority 1.00 × 4, 0.99 and minority 1.00 × 3, 0.16, 0.15."]}, "run_times": {"relaxation_and_ground_state": ["The learned potential PET-OMat, first guess at the structure, which DFT may not use (6 atoms): 8 s on 4 vCPUs (Intel Xeon).", "r²SCAN+U single point, 12 runs: from 5 s (6 atoms, 160 k-points, light settings) to 11 s (6 atoms, 648 k-points, spin-polarised) on 4 vCPUs (AMD EPYC), summing to 85 s.", "r²SCAN+U single point, 3 runs (spin-polarised): from 7 s (24 atoms, 80 k-points, light settings) to 11 s (12 atoms, 400 k-points) on 16 vCPUs (AMD EPYC), summing to 26 s.", "r²SCAN+U relaxation (6 atoms, 160 k-points, spin-polarised, 5 steps): 10 s on 4 vCPUs (AMD EPYC).", "r²SCAN+U relaxation (12 atoms, 400 k-points, spin-polarised, 5 steps): 17 s on 16 vCPUs (AMD EPYC).", "r²SCAN+U single point with band energies, 3 runs (12 atoms, 400 k-points, spin-polarised): from 9 s (bands at 30 k-points) to 17 s (bands at 169 k-points) on 16 vCPUs (AMD EPYC), summing to 36 s.", "Together these used 28 vCPU-minutes."]}}